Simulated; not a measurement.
{"formula": "HfNiPdZn", "space_group": "I-4m2", "property": "plasma frequency and Fermi velocity", "method": {"name": "r²SCAN", "program": "The DFT code and BoltzTraP2 26.3.1", "known_error": "In our tests on 28 metals, its plasma frequencies missed the measured ones by 13% in the median and were mostly too high, most of all in the magnets Fe and FeSn, at 1.7 and 2.6 times the measured."}, "notes": ["BoltzTraP2 interpolated the bands from 725 irreducible k-points. The sums over the Fermi surface are at 300 K, without spin–orbit coupling. The plasma frequency is Drude's, unscreened. All electrons are taken to have one mean free path λ, which isn't calculated. Correlations that make electrons heavier are left out."], "structure": {"cell": {"a": 3.974, "c": 7.455}, "sites": [["Hf", "2a", 0, 0, 0], ["Ni", "2c", 0, 0.5, 0.25], ["Pd", "2d", 0, 0.5, 0.75], ["Zn", "2b", 0, 0, 0.5]], "relaxed_in": "r²SCAN", "starting_structure": "a calculated one from the Alexandria database"}, "values": {"plasma_frequency_eV": 2.34, "rms_fermi_velocity_1e5_m_per_s": 3.03, "resistivity_times_mean_free_path_1e-16_ohm_m2": 36.6, "lowest_plasma_frequency_eV": 1.78, "highest_plasma_frequency_eV": 2.57, "resistivity_times_mean_free_path_along_best_axis_1e-16_ohm_m2": 35.1, "resistivity_times_mean_free_path_along_worst_axis_1e-16_ohm_m2": 40.2}, "ground_state": {"method": "r²SCAN", "program": "dft", "energy_above_hull_meV_per_atom": 56, "magnetic_order": "none"}, "notes_on_the_results": {"notes": ["The plasma frequency is 2.57 eV in the ab plane and 1.78 along c, with a root mean square of 2.34. On their own k-mesh, these sums have 0.33 states per eV and atom at the Fermi level.", "The resistivity times λ is 35.1 × 10⁻¹⁶ Ω m² in the ab plane and 40.2 along c, with a harmonic mean of 36.6."]}, "run_times": {"this_property": ["r²SCAN single point with band energies, 5 runs (4 atoms, 800 k-points): from 19 s (bands at 114 k-points) to 48 s (bands at 725 k-points) on 4 vCPUs (Intel Xeon), summing to 2.3 min.", "BoltzTraP2, band interpolation and Boltzmann transport, 3 runs (4 atoms, 4 bands): from 7 s (114 irreducible k-points) to 10 s (725 irreducible k-points) on 4 vCPUs (AMD EPYC), summing to 25 s.", "Together these used 11 vCPU-minutes."]}}